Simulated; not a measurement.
{"title": "SiH₃Cl(g) → SiH₃* + Cl*, at an atom of a step's edge and a top atom bonded to it (bare C and bare Si) on otherwise H-covered 4H-SiC(0001) with bilayer steps", "sort": "dissociative adsorption", "process": "epitaxy on 4H-SiC from the vapour, or its doping, pretreatment or contamination", "equation": "SiH₃Cl(g) → SiH₃* + Cl*", "surface": "H-covered 4H-SiC(0001) with bilayer steps: the face that ends in Si, with a strip of the top bilayer, four zigzag chains wide, that runs along ⟨11-20⟩ and repeats every eight. The slab is two atomic layers thinner between the strips. The site is at the edge that ends in atoms with one dangling bond each. At the other edge, a top atom of Si is bonded to the lower terrace, and one of C bears two H. The terraces are far narrower than an off-axis wafer's, and only one of the polytype's two sorts of bilayer is on top. Each dangling bond bears H, except at the reacting site. The site is an atom of a step's edge and a top atom bonded to it (C and Si), which are bare. What it costs to uncover a site isn't counted. In the equation, * marks a group on the surface.", "molecules": ["chlorosilane"], "series": [{"series": "dissociative adsorption, as the reaction changes (crystal: 4H-SiC; face: (0001) with bilayer steps; cover of the other sites: H; at an atom of a step's edge and a top atom bonded to it (bare C and bare Si))", "what_changes": "the reaction", "here": "SiH₃Cl(g) → SiH₃* + Cl*"}, {"series": "dissociative adsorption, as the site changes (reaction: SiH₃Cl(g) → SiH₃* + Cl*; crystal: 4H-SiC; face: (0001) with bilayer steps; cover of the other sites: H)", "what_changes": "the site", "here": "at an atom of a step's edge and a top atom bonded to it (bare C and bare Si)"}, {"series": "dissociative adsorption, as the face changes (reaction: SiH₃Cl(g) → SiH₃* + Cl*; crystal: 4H-SiC; cover of the other sites: H; site: an atom of a step's edge and a top atom bonded to it)", "what_changes": "the face", "here": "(0001) with bilayer steps, at an atom of a step's edge and a top atom bonded to it (bare C and bare Si)"}], "method": {"slab": "The slab has 6 atomic layers, and was built at the bulk's r²SCAN+rVV10 lattice constants. Its lowest two layers are held, as is the underside's ending of H. The top's reconstruction and cover were chosen, and weren't tested against others. For this record DFT relaxed all but the 96 held atoms of the slab's 222 (Si₈₀C₈₀H₆₂), in a periodic cell of 12.30 by 21.30 Å at 90° (2.62 nm²) that is 22.5 Å high.", "dft": "Plane-wave PAW DFT in our DFT code, with a cutoff of 510 eV (around which the plane waves fade out), the single k-point (0.25, 0.25), Gaussian smearing of 0.02 eV and a dipole correction. Each gas is one molecule in a box, at the same cutoff. Structures were converged on r²SCAN+rVV10's own forces, to 0.03 eV/Å unless a doubt says otherwise, by our optimiser, in which a learned potential only chooses the next point. Each energy is then a single point with a search for lower electronic states, magnetic ones included. The values in HSE06-D3(BJ), rev-vdW-DF2, RPBE and ωB97M-V are such single points on r²SCAN+rVV10's structures, and not those methods' own minima or saddles. RPBE has no dispersion term, so can put a state that dispersion binds, as it does a large adsorbed molecule, far too high.", "search": "Paths were searched with the potential PET-MAD (PET-MAD-S 1.6, learned from r²SCAN without spin), with D3(BJ) added. From 2 choices of reacting atoms it relaxed 95 poses with the bonds half made, tried to climb from 2 of them to saddles, and drove the bonds from 10 other starts, and found 9 paths, repeats included. The choices were of these sorts: SiH₃ goes to the C atom and Cl to the Si atom; SiH₃ goes to the Si atom and Cl to the C atom. One of the lowest paths was then tried in DFT. A lower path, or another reaction altogether, may exist. Any barrier between the gas and the path's start wasn't searched for in DFT.", "zero_point_terms": "They are harmonic, from the vibrations of 15 atoms at and around the reacting bonds, with all the others held. Each is for r²SCAN+rVV10's own states, and needn't suit a method whose value is between others."}, "known_errors": ["This sort of step missed our check against measurements. Against 3 measured activation energies of hydrides' and HCl's sticking on Si(001) and Ge(001), with zero-point terms added and the lowest of our mechanisms for each, r²SCAN+rVV10 was off by 0.33 eV on average (98% of their mean size), and too low in each. On the same structures the error was 0.26 eV (77%) in HSE06-D3(BJ), 0.21 eV (62%) in rev-vdW-DF2, 0.19 eV (57%) in RPBE. An apparent activation energy of sticking is only a rough measure of the saddle's energy from the gas.", "In 94 random steps of this kind, a second search with two to four times the tries found a path more than 0.1 eV lower, or one with no barrier, in 6, where barriers averaged 1.0 eV. Six slower ones hadn't ended, and neither search can find a mechanism that wasn't among its routes.", "On our structures, mostly of non-metals, VASP's single points repeated 133 of r²SCAN+rVV10's barriers to 0.008 eV on average (1% of their mean size), and 159 reaction energies to 0.012 eV (1%). A finer k-mesh moved such values by under 0.01 eV on average (under 1%), and by 0.17 eV at most.", "Energies are electronic ones, extrapolated to no smearing, with no zero-point, thermal or entropy terms and no spin–orbit coupling. They hold for this slab and coverage, and the slab's size wasn't varied for this case."], "reacting_bonds": {"site_and_mechanism": "SiH₃ goes to the C atom and Cl to the Si atom", "bonds_to_form": ["Si223–C30", "Cl224–Si15"], "bonds_to_break": ["Si223–Cl224"]}, "outcome": "No barrier was found along this path. DFT followed it downhill to the reacted state. It starts 0.34 eV below the reactants apart, with the gas's nearest atom 2.6 Å from one of the surface's. That took a rough scan of the bonds' lengths out of a shallow minimum, which rose by no more than 0.01 eV. The gas can also stay whole, as the adsorbed complex, and the barrier from that is unknown.", "values": [{"quantity": "barrier from the path's start to its end", "definition": "No saddle was found, in r²SCAN+rVV10. The other methods didn't test that.", "eV": {"r²SCAN+rVV10": 0.0}}, {"quantity": "adsorption energy", "definition": "The energy of the adsorbed complex less that of the reactants apart. It's negative where the gas binds. In that state Si15–Cl224 formed already, though none of the step's bonds has parted. Only places near the reacting sites were searched.", "eV": {"r²SCAN+rVV10": -0.73, "HSE06-D3(BJ)": -0.9, "rev-vdW-DF2": -0.68, "RPBE": 0.02, "ωB97M-V": -0.85}, "agreement": "The slab's 4 methods with dispersion agree on the sign, and span 0.22 eV, or 30% of r²SCAN+rVV10's value.", "zero_point_term_to_add_eV": {"r²SCAN+rVV10": 0.05}}, {"quantity": "reaction energy", "definition": "The energy of the path's end less that of the reactants apart. It's negative where the step releases energy. The product is the minimum in which this path ends, and may not be the lowest.", "eV": {"r²SCAN+rVV10": -2.81, "HSE06-D3(BJ)": -3.08, "rev-vdW-DF2": -2.64, "RPBE": -1.71, "ωB97M-V": -2.99}, "agreement": "The slab's 4 methods with dispersion agree on the sign, and span 0.44 eV, or 16% of r²SCAN+rVV10's value. RPBE, without dispersion, has the same sign as r²SCAN+rVV10.", "zero_point_term_to_add_eV": {"r²SCAN+rVV10": 0.09}}], "states": {"about": "All of these are r²SCAN+rVV10's, unless a key names another method. An atom's number is its place in the cell, and a bonded neighbour is any atom within about 1.3 times the sum of the covalent radii, which at a saddle can be a mere contact. Energies count from the surface before the step, with any arriving gas far away. Stiff vibrations are the harmonic ones above 1300 cm⁻¹, of the atoms around the reacting bonds alone. Bader's charges are left out where their basins were doubtful, and on a slab with covalent bonds between like atoms, where their signs can mislead. Löwdin's are on another scale, and are too positive by the electrons that their orbitals miss, as their mean shows. A slab's gap and edges are those of the whole thin slab at its k-points, surface states and underside included, so they aren't the material's own. Those points omit Γ, so they can overstate even the slab's gap, and serve only to compare states. Where a molecule has no bound empty level, its LUMO is a state of its box. The dipole is the whole cell's, and is positive where its positive end is on top.", "in_order": [{"state": "the surface before the step", "is": "a minimum", "stiff_vibrations_per_cm": [2165, 3042], "bonded_neighbours_Å": {"Si15": "C30 1.73, C31 1.83, C27 1.84", "C30": "Si15 1.73, Si14 1.83, Si46 1.84"}, "loewdin_charges_e": {"Si15": 1.16, "C30": -1.04, "mean of all atoms": 0.04}, "gap_eV": {"r²SCAN+rVV10": 2.05, "HSE06-D3(BJ)": 2.69}, "band_edges_from_the_vacuum_eV": {"r²SCAN+rVV10": {"highest_filled": -5.47, "lowest_empty": -3.43}, "HSE06-D3(BJ)": {"highest_filled": -5.84, "lowest_empty": -3.14}}, "dipole_e_Å": -2.35}, {"state": "the arriving gas", "is": "a molecule of SiH₃Cl", "lengths_Å": {"Si223–Cl224": 2.05}, "stiff_vibrations_per_cm": [2246, 2255, 2256], "bonded_neighbours_Å": {"Si223": "H226 1.48, H225 1.48, H227 1.48, Cl224 2.05", "Cl224": "Si223 2.05"}, "loewdin_charges_e": {"Si223": 0.8, "Cl224": -0.26, "mean of all atoms": 0.06}, "homo_lumo_gap_eV": {"r²SCAN+rVV10": 7.31, "HSE06-D3(BJ)": 7.88}}, {"state": "the adsorbed complex", "is": "a minimum off the path, the lowest that was found with the gas whole, which may lie at another site", "energy_eV": -0.73, "lengths_Å": {"Si223–Cl224": 2.15, "Cl224–Si15": 2.4, "Si223–Si15": 3.32}, "stiff_vibrations_per_cm": [2138, 2235, 2289, 2323, 3026], "bonded_neighbours_Å": {"Si15": "C30 1.76, C31 1.85, C27 1.86, Cl224 2.40", "Si223": "H226 1.47, H225 1.47, H227 1.48, Cl224 2.15", "Cl224": "Si223 2.15, Si15 2.40"}, "loewdin_charges_e": {"Si15": 1.12, "Si223": 0.78, "Cl224": -0.1, "mean of all atoms": 0.04}, "gap_eV": {"r²SCAN+rVV10": 2.77, "HSE06-D3(BJ)": 3.37}, "dipole_e_Å": -1.99}, {"state": "the path's start", "is": "no minimum, but the point from which DFT's free relaxation began, as the potential's search placed it", "energy_eV": -0.34, "lengths_Å": {"Si223–C30": 3.75, "Cl224–Si15": 3.69, "Si223–Cl224": 2.07}}, {"state": "the path's end", "is": "a minimum", "energy_eV": -2.81, "lengths_Å": {"Si223–C30": 1.92, "Cl224–Si15": 2.08, "Si223–Cl224": 3.26}, "stiff_vibrations_per_cm": [2203, 2221, 2231, 2298, 3029], "bonded_neighbours_Å": {"Si15": "C27 1.86, C31 1.86, C30 1.88, Cl224 2.08", "C30": "Si15 1.88, Si14 1.90, Si223 1.92, Si46 1.93", "Si223": "H225 1.47, H227 1.48, H226 1.48, C30 1.92", "Cl224": "Si15 2.08"}, "loewdin_charges_e": {"Si15": 1.13, "C30": -1.0, "Si223": 0.67, "Cl224": -0.25, "mean of all atoms": 0.04}, "gap_eV": {"r²SCAN+rVV10": 3.36, "HSE06-D3(BJ)": 3.98}, "dipole_e_Å": -2.54}]}, "structures": {"about": "Positions in Å of the reacting groups and the atoms that hold them, with the vacuum along +z. The slab is periodic in its plane, so two bonded atoms may be printed a cell apart. The minima and saddles are r²SCAN+rVV10's.", "the path's start": "Si14 3.10 8.78 12.74; Si15 6.09 8.80 12.45; C27 6.16 6.98 12.17; C30 4.60 9.64 12.13; C31 7.69 9.64 12.13; Si46 4.61 9.77 10.29; Si223 5.09 11.16 15.52; Cl224 5.71 9.27 16.08; H225 3.71 11.09 15.01; H226 5.15 12.00 16.74; H227 6.03 11.67 14.50", "the path's end": "Si14 3.08 8.75 12.77; Si15 6.17 8.74 12.74; C27 6.15 6.98 12.12; C30 4.63 9.70 12.23; C31 7.69 9.61 12.13; Si46 4.62 9.78 10.30; Si223 4.73 11.20 13.44; Cl224 6.21 8.64 14.82; H225 4.29 12.51 12.93; H226 3.87 10.87 14.60; H227 6.12 11.39 13.91"}, "run_times": ["relaxations with the learned potential PET-MAD and D3(BJ) (222 atoms): 56 s on 8 vCPUs (AMD EPYC).", "search for the step's paths with the learned potential PET-MAD and D3(BJ) (227 atoms): 3,803 s on 16 vCPUs (AMD EPYC).", "r²SCAN+rVV10 relaxation in our DFT code, with the learned potential PET-MAD choosing the steps, 4 runs (222 to 227 atoms): 78 to 274 s each on 16 vCPUs (AMD EPYC, Intel Xeon).", "r²SCAN+rVV10 single point in our DFT code, with a search for lower electronic states, 6 runs (222 to 227 atoms): 138 to 379 s each on 16 vCPUs (AMD EPYC, AMD EPYC 9755, Intel Xeon).", "r²SCAN+rVV10 relaxation of a molecule in our DFT code, with the learned potential PET-MAD choosing the steps (5 atoms): 15 s on 8 vCPUs (AMD EPYC).", "r²SCAN+rVV10 single point of a molecule in our DFT code, with a search for lower electronic states (5 atoms): 17 s on 8 vCPUs (AMD EPYC).", "r²SCAN+rVV10 search for saddles and their ends in our DFT code, with the learned potential PET-MAD choosing the steps (227 atoms): 355 s on 16 vCPUs (AMD EPYC).", "rev-vdW-DF2 single point of a molecule in our DFT code, with a search for lower electronic states (5 atoms): 19 s on 8 vCPUs (AMD EPYC).", "RPBE single point of a molecule in our DFT code, with a search for lower electronic states (5 atoms): 10 s on 8 vCPUs (AMD EPYC).", "HSE06-D3(BJ) single point of a molecule in our DFT code, with a search for lower electronic states (5 atoms): 18 s on 8 vCPUs (AMD EPYC).", "ωB97M-V single point of a molecule in our DFT code, with a search for lower electronic states (5 atoms): 72 s on 8 vCPUs (AMD EPYC).", "rev-vdW-DF2 single point in our DFT code, with a search for lower electronic states (222 atoms): 130 s on 16 vCPUs (AMD EPYC).", "RPBE single point in our DFT code, with a search for lower electronic states (222 atoms): 99 s on 16 vCPUs (AMD EPYC).", "HSE06-D3(BJ) single point in our DFT code, with a search for lower electronic states (222 atoms): 28 s on one H200.", "ωB97M-V single point in our DFT code, with a search for lower electronic states (222 atoms): 86 s on one H200.", "rev-vdW-DF2 single points on 2 structures in our DFT code, with a search for lower electronic states (227 atoms): 325 s on 16 vCPUs (Intel Xeon).", "RPBE single points on 2 structures in our DFT code, with a search for lower electronic states (227 atoms): 213 s on 16 vCPUs (AMD EPYC).", "HSE06-D3(BJ) single points on 2 structures in our DFT code, with a search for lower electronic states (227 atoms): 2,482 s on 16 vCPUs (Intel Xeon).", "a run of our DFT code that needed more memory (227 atoms): 2,131 s on 16 vCPUs (Intel Xeon).", "ωB97M-V single points on 2 structures in our DFT code, with a search for lower electronic states (227 atoms): 3,755 s on 32 vCPUs (AMD EPYC).", "r²SCAN+rVV10 force constants by finite differences in our DFT code, 3 runs (222 to 227 atoms): 1,119 to 1,551 s each on 16 vCPUs (AMD EPYC).", "r²SCAN+rVV10 force constants by finite differences in our DFT code (5 atoms): 81 s on 8 vCPUs (AMD EPYC)."]}